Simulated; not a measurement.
{"property": "binding of a point defect to a dislocation", "host": "BAs", "host_structure": "zinc-blende", "dislocation": "30° Shockley partial", "burgers_vector": "1/6⟨112⟩, 1.95 Å long", "line": "⟨110⟩", "glide_plane": "{111}", "core": "As core", "form": "glide set, with its core atoms paired along the line", "defect": "As in place of B", "series": ["Substitutes for B, and its vacancy, at the 30° Shockley partial (As core) in BAs, by defect", "As in place of B at the dislocations of BAs, by dislocation"], "definition": "The defect's energy in the perfect crystal less that at its best place found at the core, each over the same cell without it, so that a positive value means attraction. The defect is defined by the atoms added and removed, and may take any shape. The main value has the Fermi level at the middle of each method's own gap, and on each side the charge that HSE06 makes stable there, among those found. The cores' own bands keep their filling.", "cell": "A periodic cell of 576 atoms, 13.5 Å long along the line, has two straight dislocations of opposite sign, joined by a ribbon of intrinsic stacking fault. Each lies 16 Å from the nearest other, and the cell was strained to cancel its mean stress, except along the line. The two cores are chemically unlike, and can carry opposite charges, which shifts each one's electrostatic potential. One dislocation takes the defect.", "method": "Plane-wave PAW DFT in our DFT code, at 0 K, with no vibrations or spin–orbit coupling. Every run has a cutoff of 330 eV (the middle of its fade, and below the program's default for many elements), with our DFT code's larger frozen core for As, and Gaussian smearing of 0.01 eV. r²SCAN relaxed the structures, at its own lattice. The values in HSE06 and a dielectric-dependent r²SCAN hybrid (10.7% exact exchange, which is 1/ε∞ in r²SCAN) are single points on those. Each supercell's energy follows our DFT code's search for lower electronic states, magnetic ones included. The reference is a perfect supercell of 576 atoms with the same length along the line. Forces are under 0.02 eV/Å, at the k-point (¼, ¼, ¼). Charged cells have Kumagai and Oba's correction, with r²SCAN's static permittivity (a mean of 9.4), and the two cells are aligned by the potential at the atoms farthest from the cores. A charge counts only where our own test finds its carriers bound to the defect, and not spread through the cell or along a core. A carrier that only a hybrid's own relaxation would trap is missed.", "search": "At the core the learned potential PET-MAD made 68 relaxations, from unlike sites and from random leaps. At each charge of the main search another learned potential relaxed 45 starts. DFT relaxed 28 structures: the lowest of those and some sites picked for their strain or bonding, and at other charges its own lowest and some with a bond opened, and some for their likeness to the crystal's best. The perfect crystal was searched likewise, with 9 in DFT.", "known_errors": "This kind of calculation missed its small check against measurements. In Si, r²SCAN binds neutral O 44% and neutral B 90% more strongly than measured, and neutral Au 53% more weakly, though measurements average over sites. A weaker check of sites, mostly against images of nitride alloys, passed with 9 of 10: in eight cases in GaN, AlN and diamond (four from one experiment) r²SCAN puts the solute on the observed side of the core, as its size alone would, and in GaN it picks the dislocation that gathers more Al, but not the one that gathers more Mg. Binding energies in other hosts, and the charge levels, are unchecked. In 15 repeats, a cell with 1.8 times the atoms changed r²SCAN's binding by 0.025 eV (3%) on average, and by up to 0.08 eV (20%) for a charged dopant in GaAs. In 5, a longer line changed it by 0.016 eV (1%) on average. In 29 random cases, two searches from different seeds, one twice as wide and neither with exchanges of atoms, gave main values within 0.05 eV in 25. For a vacancy and an interstitial in SiC they differed by 0.6 and 0.7 eV (19 and 66%). In 6 cases the energy at some charge differed by over 0.1 eV, so the other charges and the levels are less sure. On 67 bindings in 14 semiconductors, r²SCAN in VASP differed by 0.024 eV (2%) on average, and at most by 0.18 eV (43%), for Cu in InP. That leaves out five in which VASP ended in another spin state, and those in which it gave no value. In 58 tests of r²SCAN, PBEsol and RPBE on small cells, these settings gave forces within 0.5% of those at 600 eV with the default cores.", "doubts": ["Some of these results are doubtful; see the notes after them."], "charge": {"at_the_core": 0, "in_the_perfect_crystal": 1}, "binding_energy_eV": {"r²SCAN": 1.61, "HSE06": 1.55, "dielectric-dependent r²SCAN hybrid": 1.62}, "by_charge": {"+2": {"r²SCAN at the core": "4 As at 2.34–2.42 Å, 0.0 μB, but not stable while the clean core is neutral, so the core itself may hold these carriers", "r²SCAN in the perfect crystal": "4 As at 2.35–2.36 Å, 0.0 μB"}, "+1": {"r²SCAN at the core": "4 As at 2.34–2.51 Å, 1.0 μB", "r²SCAN in the perfect crystal": "4 As at 2.39–2.40 Å, 1.0 μB", "binding_eV": {"r²SCAN": 1.13, "HSE06": 1.13}}, "0": {"r²SCAN at the core": "4 As at 2.37–2.50 Å, 0.0 μB", "r²SCAN in the perfect crystal": "4 As at 2.42–2.44 Å, 0.0 μB", "binding_eV": {"r²SCAN": 1.83, "HSE06": 1.93}}, "−1": {"r²SCAN at the core": "5 As at 2.36–2.85 Å, 1.0 μB, but not stable while the clean core is neutral, so the core itself may hold these carriers", "r²SCAN in the perfect crystal": "not calculated"}, "−2": {"r²SCAN at the core": "4 As at 2.37–2.51 Å, 0.0 μB, but not stable while the clean core is neutral, so the core itself may hold these carriers", "r²SCAN in the perfect crystal": "leaves electrons in a band"}}, "charge_levels": {"about": "Transitions between the charges that count, in eV above the perfect crystal's valence edge, so with no shallow, hydrogen-like ones. HSE06 has only the charges that r²SCAN makes stable, or nearly so, in or near its gap, at the core or in the crystal. The core's are given only within the window in which the clean core stays neutral, as judged by the clean array's bands and by opening a bond to trap two carriers.", "r²SCAN": {"crystal's_gap": 1.4, "in_the_perfect_crystal": {"+2/+1": 0.47, "+1/0": 0.93}, "window": [0.11, 0.7], "at_the_core": {"+1/0": 0.22}, "binding_eV_with_the_Fermi_level_at_the_window's_ends": [0.77, 1.61]}, "HSE06": {"crystal's_gap": 1.84, "in_the_perfect_crystal": {"+2/+1": 0.83, "+1/0": 1.29}, "window": [0.12, 1.16], "at_the_core": {"+1/0": 0.49}, "binding_eV_with_the_Fermi_level_at_the_window's_ends": [1.79]}}, "by_place": {"about": "r²SCAN's binding at each unlike place that it relaxed, with the charge 0 there and in the perfect crystal. It leaves out 1 where the defect didn't hold that charge or the other dislocation changed, which may be lower.", "columns": ["x from the core's middle (Å)", "y", "the clean site's volume (% over the crystal's)", "nearest atoms", "binding (eV)"], "rows": [[0.3, 2.6, 6.9, "4 As at 2.37–2.50 Å", 1.83], [0.3, 2.6, 6.0, "4 As at 2.37–2.50 Å", 1.83], [-1.6, -0.1, -0.2, "5 As at 2.32–2.89 Å", 1.66], [-1.6, -0.1, 6.4, "4 As at 2.32–2.55 Å", 1.65], [1.4, -0.1, 6.2, "4 As at 2.37–2.54 Å", 1.51], [3.3, 2.8, 2.6, "4 As at 2.38–2.49 Å", 1.07], [0.9, -5.5, -3.1, "4 As at 2.33–2.37 Å", 0.6]]}, "structures_in_r²SCAN": {"about": "Of the main states. Atoms are given in Å from the guest, with z along the line, and at the core y normal to {111}. The crystal's nearest neighbours are 2.07 Å apart. A Löwdin charge depends on its basis, and suits only a comparison of the two places.", "clean_core": {"period_ang": 6.77, "in_6.77_ang_of_line": {"rings_of_3_4_5_or_7_atoms": {"5": 3}, "atoms_without_their_four_usual_neighbours": {"As bonded to 1 As and 3 B": 2}}, "shortest_and_longest_bonds_ang": {"B–As": [2.01, 2.19], "As–As": [2.6, 2.6]}, "least_and_greatest_bond_angle_deg": [93, 125]}, "at_the_core": {"ang_from_the_core's_middle": 2.6, "side": "away from the extra half-plane (stretched)", "clean_site's_Voronoi_volume_percent_over_the_crystal's": 6.9, "clean_site's_neighbours": {"As": 4}, "nearest_atoms": "4 As at 2.37–2.50 Å", "ang_off_its_site": 0.32, "host_atoms_that_moved_over_0.3_bonds": 0, "Lowdin_charge_e": 0.09, "moment_added_to_the_cell_muB": 0.0, "atoms": ["As 0.00 0.00 0.00", "As 1.27 -0.60 -1.90", "As 0.15 2.41 -0.33", "As -2.26 -0.59 -0.81", "As 1.55 -0.66 1.85", "B -2.96 0.17 1.02", "B 0.23 0.09 3.19", "As -1.86 -0.53 2.70", "B -0.86 2.96 1.35", "B 1.48 -2.64 -1.52", "B -2.19 -2.64 -1.01", "B 0.10 0.11 -3.63", "B 3.21 0.17 -1.74", "B 1.48 -2.69 1.99", "B 2.16 2.95 -0.19", "B -0.88 2.96 -2.08"]}, "in_the_perfect_crystal": {"nearest_atoms": "4 As at 2.39–2.40 Å", "ang_off_its_site": 0.01, "host_atoms_that_moved_over_0.3_bonds": 0, "Lowdin_charge_e": 0.11, "moment_added_to_the_cell_muB": 1.0, "guest's_Hirshfeld_moment_muB": 0.08, "charge_correction_eV": 0.09, "atoms": ["As 0.00 0.00 0.00", "As 1.14 -0.80 1.94", "As 1.14 -0.80 -1.94", "As 0.01 2.40 0.00", "As -2.26 -0.81 0.00", "B 0.00 0.00 -3.44", "B 0.00 0.00 3.44", "B -2.98 0.00 -1.73", "B -0.99 2.81 -1.73", "B -2.98 0.00 1.73", "B -0.99 2.81 1.73", "B -1.98 -2.83 0.00", "B 2.01 2.81 0.00", "B 1.00 -2.83 -1.72", "B 1.00 -2.83 1.72", "B 3.00 0.00 -1.72", "B 3.00 0.00 1.72"]}}, "notes_on_the_results": {"doubts": ["In r²SCAN the clean cell would itself take up charge at that Fermi level, so the neutral line isn't the true reference there."]}, "run_times": ["r²SCAN relaxation of the host alone in the dipole's cell, with a search for lower electronic states, in our DFT code (576 atoms): 33 s on one H100.", "a search of a defect's sites and shapes, with the learned potential PET-MAD, 2 runs (576 atoms): 192 to 432 s each on 16 vCPUs (AMD EPYC, Intel Xeon).", "r²SCAN relaxation of the defect in the dipole's cell, with a search for lower electronic states, in our DFT code, 28 runs (576 atoms): 20 to 142 s each on one H100.", "relaxations with a learned potential, and not DFT, 9 runs (576 atoms): 3 to 7 s each on one shared H100.", "r²SCAN relaxation of the host after the guest has left, in the dipole's cell, with a search for lower electronic states, in our DFT code, 3 runs (576 atoms): 21 to 31 s each on one H100.", "HSE06 single point of the defect in the dipole's cell, with a search for lower electronic states, in our DFT code, 5 runs (576 atoms): 34 to 37 s each on one H100.", "HSE06 single point of the host alone in the dipole's cell, with a search for lower electronic states, in our DFT code (576 atoms): 39 s on one H100.", "r²SCAN relaxation of carriers that the clean core traps, in the dipole's cell, with a search for lower electronic states, in our DFT code, 2 runs (576 atoms): 25 to 28 s each on one H100.", "HSE06 single point of carriers that the clean core traps, in the dipole's cell, with a search for lower electronic states, in our DFT code (576 atoms): 38 s on one H100.", "dielectric-dependent r²SCAN hybrid single point of the defect in the dipole's cell, with a search for lower electronic states, in our DFT code (576 atoms): 44 s on one H100.", "dielectric-dependent r²SCAN hybrid single point of the host alone in the dipole's cell, with a search for lower electronic states, in our DFT code (576 atoms): 48 s on one H100.", "r²SCAN relaxation of the host alone in the perfect supercell, with a search for lower electronic states, in our DFT code (576 atoms): 20 s on one H100.", "r²SCAN relaxation of the defect in the perfect supercell, with a search for lower electronic states, in our DFT code, 9 runs (576 atoms): 19 to 44 s each on one H100.", "HSE06 single point of the defect in the perfect supercell, with a search for lower electronic states, in our DFT code, 3 runs (576 atoms): 36 to 40 s each on one H100.", "HSE06 single point of the host alone in the perfect supercell, with a search for lower electronic states, in our DFT code (576 atoms): 38 s on one H100.", "dielectric-dependent r²SCAN hybrid single point of the defect in the perfect supercell, with a search for lower electronic states, in our DFT code (576 atoms): 45 s on one H100.", "dielectric-dependent r²SCAN hybrid single point of the host alone in the perfect supercell, with a search for lower electronic states, in our DFT code (576 atoms): 47 s on one H100."]}